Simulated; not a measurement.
{"formula": "Mg2PdAl3", "space_group": "R-3m", "property": "plasma frequency and Fermi velocity", "method": {"name": "r²SCAN", "program": "The DFT code and BoltzTraP2 26.3.1", "known_error": "In our tests on 28 metals, its plasma frequencies missed the measured ones by 13% in the median and were mostly too high, most of all in the magnets Fe and FeSn, at 1.7 and 2.6 times the measured."}, "notes": ["BoltzTraP2 interpolated the bands from 580 irreducible k-points. The sums over the Fermi surface are at 300 K, without spin–orbit coupling. The plasma frequency is Drude's, unscreened. All electrons are taken to have one mean free path λ, which isn't calculated. Correlations that make electrons heavier are left out."], "structure": {"cell": {"a": 5.32, "c": 12.598}, "sites": [["Mg", "6c", 0, 0, 0.3737], ["Pd", "3a", 0, 0, 0], ["Al", "9d", 0.5, 0, 0.5]], "relaxed_in": "r²SCAN", "starting_structure": "a calculated one, made by putting other elements into a structure from the Materials Project or the Crystallography Open Database and relaxing it with the learned potential PET-OMat"}, "values": {"plasma_frequency_eV": 6.06, "rms_fermi_velocity_1e5_m_per_s": 8.41, "resistivity_times_mean_free_path_1e-16_ohm_m2": 12.6, "lowest_plasma_frequency_eV": 4.95, "highest_plasma_frequency_eV": 6.54, "resistivity_times_mean_free_path_along_best_axis_1e-16_ohm_m2": 11.1, "resistivity_times_mean_free_path_along_worst_axis_1e-16_ohm_m2": 17.2}, "ground_state": {"method": "r²SCAN", "program": "dft", "energy_above_hull_meV_per_atom": 36, "magnetic_order": "none"}, "notes_on_the_results": {"notes": ["The plasma frequency is 6.54 eV in the ab plane and 4.95 along c, with a root mean square of 6.06. On their own k-mesh, these sums have 0.34 states per eV and atom at the Fermi level.", "The resistivity times λ is 11.1 × 10⁻¹⁶ Ω m² in the ab plane and 17.2 along c, with a harmonic mean of 12.6.", "The remaining notes are on the crystal's structure and ground state.", "The crystal lies 36 meV per atom above another structure of this formula, one from Alexandria in space group P6_3/mmc."]}, "run_times": {"this_property": ["r²SCAN single point with band energies, 4 runs (6 atoms, 448 k-points): from 9 s (bands at 85 k-points) to 23 s (bands at 320 k-points) on 4 vCPUs (AMD EPYC), summing to 61 s.", "r²SCAN single point with band energies (6 atoms, 448 k-points, bands at 580 k-points): 11 s on 16 vCPUs (AMD EPYC).", "BoltzTraP2, band interpolation and Boltzmann transport, 3 runs (6 atoms): from 10 s (4 bands, 85 irreducible k-points) to 13 s (5 bands, 231 irreducible k-points) on 4 vCPUs (AMD EPYC), summing to 33 s.", "Together these used 9.2 vCPU-minutes."]}}